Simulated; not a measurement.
{"formula": "Sr2Ir3AuSb4", "space_group": "P-4m2", "property": "Mössbauer parameters", "of": {"nucleus": "193Ir"}, "method": {"name": "r²SCAN", "program": "dft", "known_error": "These runs use's own PAW data, which differ from the ground state's."}, "notes": ["Spin–orbit coupling is left out, which can move the gradients at and beside Ir, Au and Sb. In our tests it moved some heavy elements' by next to nothing, and Bi's in Bi₂Se₃ by over half."], "structure": {"cell": {"a": 4.691, "c": 10.424}, "sites": [["Sr", "2g", 0, 0.5, 0.25], ["Ir", "1a", 0, 0, 0], ["Ir", "2g", 0, 0.5, 0.6159], ["Au", "1b", 0.5, 0.5, 0], ["Sb", "1c", 0.5, 0.5, 0.5], ["Sb", "1d", 0, 0, 0.5], ["Sb", "2g", 0, 0.5, 0.8661]], "relaxed_in": "r²SCAN", "starting_structure": "a calculated one from the Alexandria database"}, "values": {"sites": {"Ir1": {"isomer_shift_mm_per_s": -1.08, "quadrupole_splitting_mm_per_s": -0.1, "Vzz_1e21_V_per_m2": -0.64, "asymmetry": 0, "Vzz_axis": "along c"}, "Ir2": {"isomer_shift_mm_per_s": 0.0, "quadrupole_splitting_mm_per_s": -0.78, "Vzz_1e21_V_per_m2": -5.05, "asymmetry": 0.05, "Vzz_axis": "along c (towards a neighbouring Sb)"}}, "mean_isomer_shift_mm_per_s": -0.36}, "ground_state": {"method": "r²SCAN", "program": "dft", "energy_above_hull_meV_per_atom": 107, "magnetic_order": "none"}, "notes_on_the_results": {"notes": ["The parameters are for atoms at rest. Velocities are for the γ ray of 73 keV. The splitting has the sign of eQVzz, for the ground level's tabulated quadrupole moment Q of +751 mb (Stone, IAEA, INDC(NDS)-0833, 2021). A site's number counts its element's sites in the structure's order.", "By Löwdin's projections in the DFT code, Ir1's d orbitals hold 8.32 electrons, and dxy + dx²−y² − (dxz + dyz)/2 − dz² is −0.01, with z along the axis of Vzz; Ir2's d orbitals hold 8.26 electrons, and dxy + dx²−y² − (dxz + dyz)/2 − dz² is −0.15, with z along the axis of Vzz. These counts move charge from anions to cations, so they compare only between sites with like neighbours, and to about 0.03 electron. A positive imbalance makes Vzz more positive, but uneven p orbitals, which aren't counted, often outweigh it.", "The isomer shift is against Ir metal, from the density at the nucleus by a straight line that is fitted to the measured shifts of 7 sites. So few sites make the known error itself unsure, and five of them are complex ions, which we calculated in salts of our own choice."]}, "run_times": {"this_property": ["r²SCAN single point with electric field gradients (10 atoms, 1,690 k-points): 2.3 min on 4 vCPUs (Intel Xeon).", "r²SCAN single point with electric field gradients on a coarser k-mesh as a check (10 atoms, 784 k-points): 72 s on 4 vCPUs (Intel Xeon).", "r²SCAN single point (10 atoms, 384 k-points): 73 s on 4 vCPUs (Intel Xeon).", "Together these used 19 vCPU-minutes."]}}